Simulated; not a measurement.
{"formula": "Ga2Al3O8", "space_group": "C2/m", "property": "a calculation that gave no result", "of": {"calculation": "the phonons' Boltzmann equation", "settings": {"functional": "r2SCAN", "temperature": 300, "grain": 100}}, "method": {"name": "the phonons' Boltzmann equation, for the crystal as relaxed in r²SCAN", "program": "dft"}, "notes": ["The remaining notes are on the crystal's structure and ground state.", "Without a U, r²SCAN can turn an insulating oxide or halide with moments into a metal.", "r²SCAN can give a metal moments that are too large, or that the real one lacks, and can choose the wrong order."], "structure": {"cell": {"a": 9.738, "b": 5.708, "c": 4.899, "beta": 111.75}, "sites": [["Ga", "4i", 0.3152, 0, 0.8567], ["Al", "2a", 0, 0, 0], ["Al", "4h", 0, 0.2595, 0.5], ["O", "4i", 0.1103, 0, 0.7439], ["O", "4i", 0.3874, 0, 0.2647], ["O", "8j", 0.1095, 0.2364, 0.2554]], "relaxed_in": "r²SCAN", "starting_structure": "a calculated one from the Alexandria database"}, "ground_state": {"method": "r²SCAN", "program": "dft", "energy_above_hull_meV_per_atom": 94, "magnetic_order": "ferromagnetic"}, "notes_on_the_results": {"notes": ["The conductivity isn't settled, since in 2 of the first 2 pairs of displaced supercells the electrons settled with other magnetic moments than the crystal's at rest. The supercells have other k-points and another smearing than the ground state, which can change a metal's moments too."]}, "run_times": {"this_calculation": ["Drawing of randomly displaced supercells: 3 s on 4 vCPUs (AMD EPYC).", "r²SCAN single point, 4 runs (spin-polarised): from 32 s (39 atoms, 60 k-points) to 77 s (65 atoms, 50 k-points) on 16 vCPUs (AMD EPYC), summing to 3.6 min.", "Together these used 58 vCPU-minutes."]}}